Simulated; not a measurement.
{"formula": "TlAuS2", "space_group": "P4/mbm", "property": "Bader charges", "method": {"name": "r²SCAN+rVV10, with Bader's analysis of the density", "program": "our DFT code", "known_error": "In our tests on over 100 crystals, our DFT code's and VASP's mean charges of an element differed by 0.01 e in the median, and by about 0.3 e at most, in perchlorates, where our DFT code's match a calculation with all the electrons."}, "notes": ["A Bader charge is not an oxidation state: in a salt it's usually smaller, and in an alloy it also counts how the atoms share the space.", "Our own script averages the atoms' charges, and gives any maximum of the density on a bond between two like atoms of a non-metal or metalloid to those atoms.", "Electrons between the atoms, as in an electride, count as an atom's unless the density has a maximum there.", "The values leave out spin–orbit coupling."], "caution": "The crystal's structure or ground state is in some doubt; see the notes after the results.", "structure": {"cell": {"a": 7.451, "c": 3.491}, "sites": [["Tl", "2a", 0, 0, 0], ["Au", "2d", 0, 0.5, 0], ["S", "4h", 0.1512, 0.6512, 0.5]], "relaxed_in": "r²SCAN+rVV10", "starting_structure": "a calculated one, made by putting other elements into a structure from the Materials Project or the Crystallography Open Database and relaxing it with the learned potential PET-OMat"}, "values": {"mean_charges_e": {"Tl": 0.64, "Au": 0.37, "S": -0.5}, "mean_basin_volumes_Å3": {"Tl": 27.0, "Au": 21.5, "S": 24.2}}, "ground_state": {"method": "r²SCAN+rVV10", "program": "our DFT code", "energy_above_hull_meV_per_atom": 10, "magnetic_order": "none"}, "notes_on_the_results": {"notes": ["The remaining notes are on the crystal's structure and ground state.", "The ground state's bands, in r²SCAN+rVV10, touch or overlap only slightly, and that functional can close a real gap."]}, "run_times": {"this_property": ["Our DFT code, r²SCAN+rVV10 single point with Bader charges (8 atoms, 448 k-points): 17 s on 4 vCPUs (Intel Xeon)."]}}